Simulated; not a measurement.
{"formula": "KC3O4N3", "space_group": "C2/m", "property": "point defect", "of": {"defect": "O vacancy", "site": ["O", "8j", 0.0534, 0.1553, 0.8117]}, "method": {"name": "HSE06 supercell at one k-point, with the atoms held where r²SCAN left them after a search in PBEsol, and corrected for its size", "program": "VASP 6.6.1, with our DFT code for the band gap and the permittivities, and pydefect 0.10.1 for the correction", "known_error": "Seven anion vacancies' levels were 0.5 eV from measured ones on average."}, "notes": ["The remaining notes are on the crystal's structure and ground state.", "The gap in r²SCAN is typically 20 to 30% too narrow, by our tests."], "caution": "Some of these results are doubtful; see the notes after them.", "values": {"host_band_gap_eV": 1.61, "stable_charges": [0], "transition_levels": []}, "structure": {"cell": {"a": 11.751, "b": 9.658, "c": 5.267, "beta": 112.05}, "sites": [["K", "4i", 0.1654, 0, 0.3703], ["C", "4g", 0, 0.4262, 0], ["C", "8j", 0.081, 0.3893, 0.8661], ["O", "8j", 0.0534, 0.1553, 0.8117], ["O", "8j", 0.1917, 0.2518, 0.6901], ["N", "4i", 0.3708, 0, 0.2082], ["N", "8j", 0.1105, 0.2586, 0.7871]], "relaxed_in": "r²SCAN", "starting_structure": "a measured one from the Crystallography Open Database"}, "ground_state": {"method": "r²SCAN", "program": "our DFT code", "energy_above_hull_meV_per_atom": 700, "magnetic_order": "none"}, "notes_on_the_results": {"notes": ["Charges from +2 to −2 were calculated, in a supercell of 66 atoms whose images lie 9.7 Å apart. There, at one mean-value k-point, away from Γ, VASP relaxed ten defect structures with PBEsol, and then, with r²SCAN, the best at each charge that the defect held. A relaxation stops, often at its first step in the second functional, once it is predicted to gain under 4 meV more in the first or 8 meV in the second, and that gain is counted. One that runs out of steps may have up to 50 meV left. The size correction (after Kumagai and Oba) uses a static permittivity of 4.1 to 9.9 by axis. Of two sites it is on the one that is lowest at a charge of 0, by 0.16 eV in PBEsol. Its other charges were started only there, and on another site its levels may differ.", "VASP then ran HSE06 on two of the defect's structures and on the perfect cell, with the atoms held. Those are the states that were stable in r²SCAN or might become so, and the hybrid hasn't tested any other charge. The valence-band top is the perfect cell's highest level, moved by r²SCAN's step from its k-point to the true top, and the gap of 1.6 eV is HSE06's by our DFT code.", "The defect is neutral at every Fermi level, with no level found in the gap. No positive state was found to be stable in the gap (though +1 misses by under 0.01 eV). No negative state was found to be stable in the gap.", "Counting from the valence-band top, the study from r²SCAN's energies, in the same gap, has no level in the gap.", "At a charge of 0, its nearest N (at first 1.24 Å away) moves about 0.1 Å inwards.", "At a charge of +1, HSE06 leaves a force of 1.0 eV/Å, net of any in the perfect cell, on an atom of a localised state that misses being stable by 0.00 eV, so that state might gain up to some tenths of an eV by relaxing."]}, "run_times": {"this_property": ["Our DFT code, r²SCAN single point (22 atoms, 36 k-points): 13 s on 4 vCPUs (Intel Xeon).", "Our DFT code, HSE06 single point with band energies (22 atoms, 75 k-points, bands at 4 k-points): 3.3 min on 16 vCPUs (AMD EPYC).", "Our DFT code, r²SCAN single point with band energies (22 atoms, 75 k-points, bands at 4 k-points): 16 s on 4 vCPUs (Intel Xeon).", "Our DFT code, r²SCAN DFPT Γ-point phonons, permittivity and Born charges with their ground state (22 atoms, 90 k-points, further k-points of its own for the field's response): 1.7 min on 16 vCPUs (AMD EPYC).", "pydefect, finite-size charge corrections, 11 runs: 2 to 3 s each on 4 vCPUs (AMD EPYC), summing to 26 s.", "Its runs, timed or not, include those on the perfect crystal, and the semilocal search for the defect's structures."]}}